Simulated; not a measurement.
{"formula": "TaNiB2", "space_group": "Pnma", "property": "dilute substitutional solute", "of": {"solute": "N", "on_the_site_of": "B"}, "method": {"name": "r²SCAN supercell, relaxed in a fixed cell and corrected for its strain", "program": "dft", "known_error": "In pure non-magnetic metals, plain r²SCAN missed 22 measured heats of solution by 0.13 eV on average and up to 0.5, 32 changes of volume by 0.6 Å³ and up to 3.8, with transition metals' the worst, and 18 bindings with a vacancy by 0.07 eV and up to 0.2, and all three heats at saturation were 0.3 to 0.7 eV too high; no compound was checked."}, "notes": ["One atom of N took the place of one of B in a supercell of 96 atoms that repeats every 10.1 Å, and the atoms were relaxed in the fixed cell. Each of two unlike sites was calculated.", "An element's sites are numbered in the order in which the structure lists them.", "The values leave out spin–orbit coupling."], "structure": {"cell": {"a": 5.992, "b": 3.108, "c": 8.132}, "sites": [["Ta", "4c", 0.133, 0.25, 0.1327], ["Ni", "4c", 0.0005, 0.25, 0.6159], ["B", "4c", 0.1715, 0.25, 0.8318], ["B", "4c", 0.241, 0.25, 0.4243]], "relaxed_in": "r²SCAN", "starting_structure": "a measured one from the Crystallography Open Database"}, "values": {"replaces": "B", "site": ["B", "4c", 0.241, 0.25, 0.4243], "heat_of_solution_from_its_element_eV": 1.9, "chemical_potential_of_the_replaced_atom_for_that_heat_from_its_element_eV": -0.69, "heat_of_solution_at_saturation_eV": 3.97, "change_of_volume_Å3_per_solute_atom": -0.1}, "ground_state": {"method": "r²SCAN", "program": "dft", "energy_above_hull_meV_per_atom": 0, "magnetic_order": "none"}, "notes_on_the_results": {"notes": ["Its heat of solution on B2 is 1.90 eV, counted from N₂ molecules. That is for the growth of the host that favours the solute most, with a chemical potential, counted from the element at 0 K, of −0.69 eV for B, in equilibrium with solid TaNiB from our own calculations. The heat would be 2.17 eV on B1. At saturation the heat on B2 is 3.97 eV, with chemical potentials, counted from the elements at 0 K, of −2.07 eV for N and −0.69 eV for B, in equilibrium with solid BN from the Materials Project and solid TaNiB from our own calculations. That heat depends on how stable solid TaNiB really is, for which only a predicted structure was used. The higher the heat at saturation, the less dissolves there. The other elements' sites weren't calculated, and may be cheaper.", "With the N on B2, relaxing moves the nearest atoms: 2 B by 0.07 Å inwards; 3 Ni by between 0.01 Å inwards and 0.09 Å outwards. The N ends 0.34 Å off the site, and as nearest neighbours has 2 B at 1.65 Å, 3 Ta at 2.19 to 2.38 Å and 3 Ni at 2.39 to 2.48 Å. By the cell's stress and the host's bulk modulus, each atom of N would hardly change the crystal's volume, by −0.1 Å³. This state has no moments, and no run started with one on the solute.", "On B1 the N would change the volume by +1.3 Å³, ends 0.55 Å off the site, and has 1 B at 1.50 Å.", "No site between the atoms was calculated. Each cell was relaxed again after the N had been pushed 0.3 Å off its place, so that no symmetry could hold it. That lowered the cell's energy by 0.16 eV for the lone N on B1, and the results above are for that form. A lower form may still have been missed. Zero-point motion and the entropy of vibrations are left out."]}, "run_times": {"this_property": ["Choice of a supercell: 3 s on 16 vCPUs (AMD EPYC).", "r²SCAN single point, 9 runs: from 15 s (16 atoms, 1,152 k-points) to 7.3 min (96 atoms, 192 k-points) on 16 vCPUs (AMD EPYC), summing to 25 min.", "r²SCAN relaxation in a fixed cell, 7 runs (96 atoms, 3×3×3 k-mesh): from 74 s (4 steps) to 3.4 min (11 steps) on 16 vCPUs (AMD EPYC), summing to 14 min.", "Together these used 10 vCPU-hours.", "Its runs, timed or not, include those on the perfect crystal, but not any shared ones behind its elements' energies and its competing phases."]}}